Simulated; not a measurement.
{"material": "I4₁md NbAs(103) on P2₁/m HfTe₃(001)", "family": "joints between two conductors", "design": {"substrate": "HfTe3", "film": "NbAs", "fit": 1}, "method": "One abrupt interface between two stoichiometric slabs in vacuum, at 0 K, with the film strained to the substrate. Indices are on the axes of each space group's standard setting. Each crystal was relaxed beforehand in r²SCAN+rVV10 in VASP. The learned potential PET-MAD ranked its faces and endings, and with D3 chose the arrangement, and but for magnetic metals and some other magnets set the film's thinning and inner displacements and each slab's far face, which DFT holds as they are. r²SCAN+rVV10 in our DFT code (PAW, 480 eV, dipole correction) relaxed up to 6 Å on each side of the interface, and the same atoms of each slab alone, for up to three pairs of endings. The values are those of the pair with the highest work of separation less the cost of its two cuts, which is the potential's less what the bare slabs gain in DFT.", "check_against_measurements": {"summary": "The works were compared with published values for 30 pairs. The 6 pairs of solid elements, whose values rest on estimated surface energies, were 0.27 J/m² off (root mean square), but the 24 of a metal on a carbide, nitride or boride, mostly measured as liquid drops and then raised by 28% (the median by which the solid metals' calculated surface energies exceed their liquids' measured surface tensions), were 1.3 J/m² too high on average, and their differences hardly beat predicting none (1.15 against 1.26 J/m²). The work functions of 41 faces, nearly all of elements, were 0.31 eV off, and 0.11 eV too low on average. Works between other compounds, and the distance, are unchecked. About a fifth of the library was added after this comparison: most of its magnets, ordered alloys and semimetals, every crystal of over 24 atoms, and those with Pr, Nd or a noble gas.", "properties": {"work of separation": {"bar": "missed, with an error in a change of 1.18 J/m², against a bar of 0.45 and 1.44 for predicting no change", "least_change_taken_as_resolved": "1.45 J/m²"}, "contact potential": {"bar": "missed, with an error in a change of 0.41 eV, against a bar of 0.30 and 0.82 for predicting no change", "least_change_taken_as_resolved": "0.45 eV"}}}, "warnings": ["Nothing tests how far the two crystals would react in time, or whether this interface could be grown. Other faces, endings or oxygen contents can give very different values."], "substrate": {"formula": "HfTe3", "space_group": "P2_1/m", "lattice_lengths_A": [5.902, 3.93, 10.174], "face": "(001)", "cells_in_the_ending": 1, "outer_planes_before_relaxing": "Te₂, Hf at 1.7 Å, Te at 2.8 Å", "on_the_relaxed_bare_face": "each element's outermost atom lies at a depth of 0.0 Å for Te and 1.7 Å for Hf", "bare_work_function_eV": 5.11}, "film": {"formula": "NbAs", "space_group": "I4_1md", "lattice_lengths_A": [3.454, 3.454, 11.718], "face": "(103)", "cells_in_the_ending": 1, "outer_planes_before_relaxing": "As, NbAs at 0.7 Å, Nb at 1.3 Å, As at 2.6 Å", "on_the_relaxed_bare_face": "each element's outermost atom lies at a depth of 0.0 Å for As and 0.7 Å for Nb", "note": "The lattice lengths are the unstrained crystal's, and the bare levels the strained film's.", "bare_work_function_eV": 4.91}, "fit": "4 cells of NbAs(103) on 5 of HfTe₃(001), with [010] along [1-10], in 116.0 Å² and 160 atoms; the film is strained by +4.9% and +2.4% in the plane and −2.0% along its normal", "values": {"work_of_separation_J_per_m2": 0.59, "shortest_distance_across_A": 2.8, "contact_potential_eV": -0.2}, "standard_errors": {}, "definitions": {"work_of_separation_J_per_m2": "The energy to part the interface into two relaxed slabs, with the film still strained.", "shortest_distance_across_A": "The shortest distance between an atom of the substrate and one of the film.", "contact_potential_eV": "The film's work function less the substrate's, on the bare faces that join."}, "search": ["the learned potential PET-MAD, with D3's dispersion, relaxed 32 placings, and has a work of separation of 0.80 J/m² for this one", "HfTe₃ ends, before relaxing and in one cell of its face, in Te₂, Hf at 1.7 Å, Te at 2.8 Å", "NbAs ends, before relaxing and in one cell of its face, in As, NbAs at 0.7 Å, Nb at 1.3 Å, As at 2.6 Å"], "other_endings": [], "bonding": "shortest distance across 2.80 Å (As–Te, the film's atom first); contacts within 1.17 times their covalent radii and 0.7 Å of both atoms' shortest: As–Te 1.7 per nm² at 2.80–2.81 Å, Nb–Te 4.3 per nm² at 2.95–3.52 Å", "structure": {"cell_A": [[3.93, 5.902, 0.0], [-11.791, 11.803, 0.0], [0.0, 0.0, 43.2]], "symbols": "Te Te Hf Te Te Hf Te Te Te Te Hf Te Te Hf Te Te Te Te Hf Te Te Hf Te Te Te Te Hf Te Te Hf Te Te Te Te Hf Te Te Hf Te Te Te Te Hf Te Te Hf Te Te Te Te Hf Te Te Hf Te Te Te Te Hf Te Te Hf Te Te Te Te Hf Te Te Hf Te Te Te Te Hf Te Te Hf Te Te Nb Nb As As Nb Nb As As Nb Nb As As Nb Nb As As Nb Nb As As Nb Nb As As Nb Nb As As Nb Nb As As Nb Nb As As Nb Nb As As Nb Nb As As Nb Nb As As Nb Nb As As Nb Nb As As Nb Nb As As Nb Nb As As Nb Nb As As Nb Nb As As Nb Nb As As Nb Nb As As", "substrate_atoms": 80, "positions_from_the_learned_potential_A": [[-6.87, 12.7, 6.56], [-6.88, 15.53, 6.59], [-4.91, 14.11, 8.24], [-8.84, 11.16, 9.4], [-6.88, 14.1, 10.43], [-10.81, 11.16, 11.58], [-8.84, 9.74, 13.22], [-4.91, 12.55, 13.28], [-6.88, 14.13, 16.62], [-10.81, 11.04, 16.67], [-8.84, 9.62, 18.32], [-4.9, 12.56, 19.47], [-6.85, 15.51, 20.49], [-6.82, 12.53, 21.64], [-9.09, 11.15, 23.48], [-4.84, 13.95, 23.28], [-2.94, 6.8, 6.56], [-2.95, 9.63, 6.59], [-0.98, 8.21, 8.24], [-4.91, 5.26, 9.4], [-2.95, 8.2, 10.43], [-2.95, 11.16, 11.58], [-0.98, 9.74, 13.22], [-0.98, 6.65, 13.28], [-2.95, 8.23, 16.62], [-2.95, 11.04, 16.67], [-0.98, 9.62, 18.32], [-0.97, 6.7, 19.44], [-2.93, 9.62, 20.51], [-2.89, 6.67, 21.58], [-4.69, 5.21, 23.39], [-1.19, 8.13, 23.48], [-2.94, 12.7, 6.56], [-6.88, 9.63, 6.59], [-4.91, 8.21, 8.24], [-4.91, 11.16, 9.4], [-6.88, 8.2, 10.43], [-6.88, 11.16, 11.58], [-4.91, 9.74, 13.22], [-4.91, 6.65, 13.28], [-6.88, 8.23, 16.62], [-6.88, 11.04, 16.67], [-4.91, 9.62, 18.32], [-4.93, 6.66, 19.48], [-6.9, 9.62, 20.51], [-2.98, 12.46, 21.66], [-5.01, 11.07, 23.4], [-4.96, 8.19, 23.03], [-10.8, 12.7, 6.56], [0.98, 3.73, 6.59], [-8.84, 14.11, 8.24], [2.95, 5.26, 9.4], [0.98, 2.3, 10.43], [0.98, 5.26, 11.58], [-8.84, 15.64, 13.22], [-8.84, 12.55, 13.28], [0.98, 2.32, 16.62], [0.98, 5.14, 16.67], [-8.84, 15.52, 18.32], [-8.84, 12.58, 19.51], [0.97, 3.71, 20.51], [-10.82, 12.64, 21.65], [2.91, 5.14, 23.03], [-8.6, 14.04, 23.38], [0.99, 6.8, 6.56], [-2.95, 3.73, 6.59], [-0.98, 2.3, 8.24], [-0.98, 5.26, 9.4], [0.98, 8.2, 10.43], [-2.95, 5.26, 11.58], [-0.98, 3.84, 13.22], [2.95, 6.65, 13.28], [0.98, 8.23, 16.62], [-2.95, 5.14, 16.67], [-0.98, 3.72, 18.32], [2.92, 6.67, 19.5], [-2.96, 3.72, 20.52], [0.91, 6.75, 21.66], [-0.93, 5.24, 23.24], [-1.06, 2.16, 23.42], [-5.19, 8.26, 36.41], [-6.04, 15.09, 36.22], [-7.82, 7.87, 36.64], [-4.62, 5.77, 36.2], [-7.02, 9.45, 34.54], [-4.12, 7.56, 33.99], [-5.71, 14.94, 33.79], [-6.68, 7.11, 33.3], [-8.99, 10.73, 31.93], [-6.03, 8.81, 31.37], [-3.75, 7.36, 31.31], [-4.7, 14.28, 30.75], [-5.09, 6.12, 29.4], [-8.01, 10.09, 28.81], [-5.74, 8.67, 28.77], [-2.76, 6.73, 28.21], [-7.1, 7.38, 26.88], [-4.15, 5.43, 26.35], [-7.69, 9.91, 26.28], [-4.66, 7.96, 25.76], [0.71, 2.36, 36.41], [-0.15, 9.19, 36.22], [-1.92, 1.97, 36.64], [-10.52, 11.67, 36.2], [-1.12, 3.55, 34.54], [-10.01, 13.46, 33.99], [0.19, 9.04, 33.79], [-0.79, 1.21, 33.3], [-3.1, 4.83, 31.93], [-0.13, 2.91, 31.37], [-9.65, 13.27, 31.31], [1.19, 8.38, 30.75], [-10.99, 12.02, 29.42], [-2.13, 4.2, 28.82], [0.14, 2.75, 28.8], [-8.65, 12.61, 28.26], [-1.19, 1.56, 26.82], [-9.91, 11.39, 26.33], [-1.87, 4.07, 26.26], [1.22, 2.07, 25.93], [-3.22, 11.21, 36.41], [-8.01, 12.14, 36.22], [-5.85, 10.82, 36.64], [-2.66, 8.72, 36.2], [-5.05, 12.41, 34.54], [-2.15, 10.51, 33.99], [-7.67, 11.99, 33.79], [-4.72, 10.06, 33.3], [-7.03, 13.68, 31.93], [-4.06, 11.76, 31.37], [-1.79, 10.31, 31.31], [-6.67, 11.33, 30.75], [-3.13, 9.07, 29.42], [-6.06, 13.06, 28.83], [-3.8, 11.6, 28.79], [-0.8, 9.66, 28.26], [-5.12, 10.41, 26.83], [-2.05, 8.43, 26.33], [-5.8, 12.91, 26.27], [-2.73, 10.89, 25.92], [2.67, 5.31, 36.41], [-2.11, 6.24, 36.22], [0.04, 4.92, 36.64], [-8.55, 14.62, 36.2], [0.84, 6.5, 34.54], [-8.05, 16.41, 33.99], [-1.78, 6.09, 33.79], [1.18, 4.16, 33.3], [-1.13, 7.78, 31.93], [1.83, 5.86, 31.37], [-7.68, 16.22, 31.31], [-0.77, 5.43, 30.75], [-9.02, 14.98, 29.41], [-0.15, 7.14, 28.82], [2.12, 5.72, 28.77], [-6.69, 15.58, 28.21], [0.77, 4.43, 26.88], [-8.07, 14.29, 26.36], [0.18, 6.96, 26.29], [3.22, 5.02, 25.79]], "relaxed_positions_A": [[-6.87, 12.7, 6.56], [-6.88, 15.53, 6.59], [-4.91, 14.11, 8.24], [-8.84, 11.16, 9.4], [-6.88, 14.1, 10.43], [-10.81, 11.16, 11.58], [-8.84, 9.74, 13.22], [-4.91, 12.55, 13.28], [-6.88, 14.13, 16.62], [-10.81, 11.04, 16.67], [-8.84, 9.62, 18.32], [-4.92, 12.56, 19.46], [-6.85, 15.52, 20.49], [-6.83, 12.52, 21.65], [-9.1, 11.16, 23.51], [-4.85, 13.97, 23.26], [-2.94, 6.8, 6.56], [-2.95, 9.63, 6.59], [-0.98, 8.21, 8.24], [-4.91, 5.26, 9.4], [-2.95, 8.2, 10.43], [-2.95, 11.16, 11.58], [-0.98, 9.74, 13.22], [-0.98, 6.65, 13.28], [-2.95, 8.23, 16.62], [-2.95, 11.04, 16.67], [-0.98, 9.62, 18.32], [-0.98, 6.7, 19.43], [-2.93, 9.61, 20.5], [-2.92, 6.66, 21.57], [-4.72, 5.23, 23.4], [-1.21, 8.11, 23.49], [-2.94, 12.7, 6.56], [-6.88, 9.63, 6.59], [-4.91, 8.21, 8.24], [-4.91, 11.16, 9.4], [-6.88, 8.2, 10.43], [-6.88, 11.16, 11.58], [-4.91, 9.74, 13.22], [-4.91, 6.65, 13.28], [-6.88, 8.23, 16.62], [-6.88, 11.04, 16.67], [-4.91, 9.62, 18.32], [-4.94, 6.65, 19.48], [-6.9, 9.63, 20.5], [-3.0, 12.47, 21.64], [-5.01, 11.07, 23.37], [-4.96, 8.16, 23.02], [-10.8, 12.7, 6.56], [0.98, 3.73, 6.59], [-8.84, 14.11, 8.24], [2.95, 5.26, 9.4], [0.98, 2.3, 10.43], [0.98, 5.26, 11.58], [-8.84, 15.64, 13.22], [-8.84, 12.55, 13.28], [0.98, 2.32, 16.62], [0.98, 5.14, 16.67], [-8.84, 15.52, 18.32], [-8.84, 12.58, 19.52], [0.97, 3.71, 20.5], [-10.83, 12.65, 21.65], [2.9, 5.19, 23.04], [-8.64, 14.07, 23.35], [0.99, 6.8, 6.56], [-2.95, 3.73, 6.59], [-0.98, 2.3, 8.24], [-0.98, 5.26, 9.4], [0.98, 8.2, 10.43], [-2.95, 5.26, 11.58], [-0.98, 3.84, 13.22], [2.95, 6.65, 13.28], [0.98, 8.23, 16.62], [-2.95, 5.14, 16.67], [-0.98, 3.72, 18.32], [2.93, 6.68, 19.48], [-2.97, 3.72, 20.51], [0.93, 6.76, 21.62], [-0.93, 5.25, 23.21], [-1.07, 2.19, 23.39], [-5.14, 8.25, 36.43], [-6.0, 15.08, 36.24], [-7.77, 7.86, 36.66], [-4.58, 5.76, 36.22], [-6.97, 9.44, 34.56], [-4.07, 7.54, 34.01], [-5.66, 14.93, 33.81], [-6.64, 7.1, 33.32], [-8.95, 10.72, 31.96], [-5.99, 8.8, 31.39], [-3.71, 7.35, 31.33], [-4.66, 14.27, 30.77], [-5.05, 6.11, 29.42], [-7.98, 10.09, 28.85], [-5.7, 8.65, 28.79], [-2.73, 6.72, 28.23], [-7.08, 7.41, 26.88], [-4.12, 5.45, 26.36], [-7.67, 9.91, 26.28], [-4.61, 7.95, 25.79], [0.75, 2.35, 36.43], [-0.1, 9.18, 36.24], [-1.88, 1.95, 36.66], [-10.47, 11.66, 36.22], [-1.08, 3.54, 34.56], [-9.97, 13.45, 34.01], [0.23, 9.02, 33.81], [-0.74, 1.2, 33.32], [-3.05, 4.81, 31.96], [-0.09, 2.89, 31.39], [-9.6, 13.25, 31.33], [1.24, 8.36, 30.77], [-10.95, 12.02, 29.42], [-2.09, 4.19, 28.87], [0.19, 2.75, 28.82], [-8.61, 12.61, 28.27], [-1.18, 1.56, 26.85], [-9.9, 11.38, 26.34], [-1.84, 4.07, 26.29], [1.24, 2.07, 25.97], [-3.18, 11.2, 36.43], [-7.96, 12.13, 36.24], [-5.81, 10.81, 36.66], [-2.61, 8.71, 36.22], [-5.01, 12.39, 34.56], [-2.11, 10.49, 34.01], [-7.63, 11.97, 33.81], [-4.67, 10.05, 33.32], [-6.98, 13.67, 31.96], [-4.02, 11.75, 31.39], [-1.74, 10.3, 31.33], [-6.62, 11.32, 30.77], [-3.09, 9.06, 29.43], [-6.02, 13.04, 28.87], [-3.74, 11.6, 28.81], [-0.75, 9.65, 28.28], [-5.12, 10.4, 26.86], [-2.06, 8.43, 26.35], [-5.77, 12.92, 26.29], [-2.69, 10.88, 25.95], [2.72, 5.3, 36.43], [-2.07, 6.23, 36.24], [0.09, 4.9, 36.66], [-8.51, 14.61, 36.22], [0.89, 6.49, 34.56], [-8.0, 16.4, 34.01], [-1.73, 6.07, 33.81], [1.22, 4.15, 33.32], [-1.09, 7.77, 31.96], [1.88, 5.85, 31.39], [-7.64, 16.2, 31.33], [-0.73, 5.41, 30.77], [-8.97, 14.97, 29.41], [-0.13, 7.14, 28.87], [2.17, 5.7, 28.8], [-6.66, 15.57, 28.23], [0.77, 4.47, 26.89], [-8.05, 14.31, 26.35], [0.2, 6.98, 26.3], [3.27, 5.01, 25.82]], "largest_force_eV_per_A": 0.022}, "run_times": ["structure search with the learned potential PET-MAD and D3 (160 atoms): 188 s on 16 vCPUs (AMD EPYC).", "r²SCAN+rVV10 relaxation of a slab in our DFT code, 3 runs (80 to 160 atoms): 50 to 553 s each on 16 vCPUs (AMD EPYC).", "r²SCAN+rVV10 single point of a slab in our DFT code, 3 runs (80 to 160 atoms): 40 to 1,174 s each on 16 vCPUs (AMD EPYC, Intel Xeon)."]}